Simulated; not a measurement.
{"formula": "BaLuCuFeO5", "space_group": "P4mm", "property": "refractive index and optical absorption", "method": {"name": "r²SCAN+U by independent particles, moved to HSE06's gap, without excitons, local fields, phonons or spin–orbit coupling", "program": "dft", "known_error": "We have no test on magnets, and in our tests on 54 other crystals with direct gaps over 1.2 eV, it missed the refractive index measured below the gap by 3% on average."}, "notes": ["r²SCAN puts lutetium's filled 4f level too high, so it may form the valence top here or mix into it, where a real crystal's doesn't.", "HSE06 can hold up moments and open a false gap in a compound that is really a metal, as many with one d electron or a mixed valence are.", "The onsets share the error of HSE06's gap. In our tests on 44 magnetic insulators of 3d metals, HSE06 missed the measured gap, mostly an edge of absorption, by 0.7 eV on average, and was usually too wide.", "The remaining notes are on the crystal's structure and ground state.", "r²SCAN binds monovalent Cu in oxides too weakly against divalent Cu and the metal, by about 0.1 eV for each Cu atom in our test against measurement. So it makes Cu₂O unstable against CuO and Cu, though the real one is stable.", "r²SCAN+U can choose the wrong magnetic order, or give one to a crystal that really has none."], "caution": "Some of these results are doubtful; see the notes after them.", "values": {"refractive_index_at_long_wavelengths": 2.19, "electronic_permittivity": 4.79, "refractive_index_at_589_nm": 2.31, "refractive_index_at_589_nm_by_polarisation": {"across c": 2.42, "along c": 2.07}, "birefringence_at_long_wavelengths": 0.249, "birefringence_at_589_nm": 0.358, "abbe_number": 11, "onset_of_direct_absorption_at_1_per_μm_eV": 3.42, "onset_above_band_gap_eV": 0.68, "onset_of_direct_absorption_at_10_per_μm_eV": 3.42, "direct_absorption_at_589_nm_per_μm": 0, "efficiency_of_an_ideal_solar_cell_0.5_μm_thick_by_direct_absorption_percent": 1.2}, "structure": {"cell": {"a": 3.834, "c": 7.784}, "sites": [["Ba", "1a", 0, 0, 0], ["Lu", "1a", 0, 0, 0.4647], ["Cu", "1b", 0.5, 0.5, 0.26], ["Fe", "1b", 0.5, 0.5, 0.7043], ["O", "1b", 0.5, 0.5, 0.9424], ["O", "2c", 0.5, 0, 0.2809], ["O", "2c", 0.5, 0, 0.6346]], "relaxed_in": "r²SCAN+U (U = 2.5 eV on Fe)", "starting_structure": "a calculated one from the Materials Project"}, "ground_state": {"method": "r²SCAN+U", "program": "dft", "energy_above_hull_meV_per_atom": 2, "magnetic_order": "antiferromagnetic"}, "notes_on_the_results": {"notes": ["Every transition is moved up by 2.09 eV, which makes the least direct gap 3.42 eV, as in HSE06. The band gap in HSE06 is 2.74 eV, and without phonons nothing is absorbed between the two.", "The transition across r²SCAN+U's least direct gap is allowed: its Kane energy 2|p|²/m is 1.49 eV, as a mean over polarisations (2.2 across c and 0.00 along c).", "The polarisations' onsets lie close together: their spread, from where one reaches 1 per μm to where all do, is 0.02 eV.", "Up to 10 eV, the mean ε₂, smoothed, has peaks of 8.5 at 3.5 eV, 3.6 at 5.4 eV and 3.0 at 6.6 eV.", "Sunlight (AM1.5G) offers 3.6 mA/cm² above the band gap of 2.74 eV, of which a film 500 nm thick on a mirror, with no reflection at its front, absorbs 0.6 by direct transitions. With only the radiative loss of a perfect absorber with that gap, a film's efficiency would be 1.2%. With so indirect a gap a real film also absorbs with a phonon's help, as silicon does, and could be far more efficient. That is as uncertain as the absorption near the edge.", "The shift exceeds the gap that it corrects, so the strength of the absorption near the edge is uncertain. Where that absorption is strong, the index is uncertain too, even at long wavelengths. In a magnet one shift for all transitions is crude, and those within an ion's own shell, which colour many such crystals, are missing.", "The remaining notes are on the crystal's structure and ground state.", "The crystal has moments on Cu, which has no U, and in our tests on such compounds the gap in r²SCAN+U was typically a third of HSE06's."]}, "run_times": {"this_property": ["HSE06 single point with band energies (18 atoms, 32 k-points, bands at 3 k-points, spin-polarised): 62 s on 16 vCPUs (AMD EPYC).", "r²SCAN+U single point with independent-particle optics, 2 runs (18 atoms, 200 k-points, spin-polarised): 29 s (1 k-point for the optics, 54 empty bands) and 14 min (81 empty bands) on 16 vCPUs (AMD EPYC).", "Together these used 4.1 vCPU-hours."]}}